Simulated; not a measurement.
{"molecule": "GaH2(NiPr2)", "what": "The cross section and rate for the ionisation of (diisopropylamido)dihydridogallium by electrons, with its polarisability, in the gas", "formula": "C6H16GaN", "ligands": {"NiPr2": "diisopropylamido"}, "about": "Each species is calculated as one molecule in vacuum, in its lowest form found. Molecules are chosen to fill series, and some have never been made.", "series": ["The ions of MH2(NiPr2), in the gas", "The ions of Ga(NiPr2)X2, in the gas", "The ions of GaH2X, in the gas"], "method": {"structure": "The lowest form found of the neutral, a singlet, from starts that the learned potential OrbMol-v2 proposed. It was relaxed in ωB97X-D3(BJ), in PySCF.", "cross_section": "The binary-encounter-Bethe (BEB) model of Kim and Rudd (Phys. Rev. A 50, 3954), a formula with no fitted constant, on the binding and kinetic energies of Hartree–Fock orbitals from PySCF 2.15.1. Those are in def2-TZVP. The level with the largest share (99%) of the orbital that ωB97X-D3(BJ)'s ion lacks is moved to ωB97M-V's vertical ionisation energy, as is any that lies above that, and the others keep Hartree–Fock's energies, which are often too deep. The rates depend strongly on those levels, so they're rougher than the peak. It's the total over all the ions that a collision gives, but leaves out excitation followed by autoionisation. Orbitals of like energies are listed together. Atoms beyond Ne have that basis uncontracted, and SBKJC core potentials, after Huo and Kim (Chem. Phys. Lett. 319, 576). Ionisation from those cores is left out.", "on_G₀W₀'s_levels": "The same sum, on ωB97X-D3(BJ)'s orbitals in that basis, with their binding energies from PySCF's G₀W₀ (density-fitted, by analytic continuation), and with no level moved. Each estimates a band of the photoelectron spectrum, without spin–orbit coupling, though beyond about 20 eV a real band often breaks up into satellites. Levels that DFT puts deeper than 40 eV only keep DFT's energies, and are marked so. A level's make-up is Löwdin's, in the free atoms' orbitals.", "dipole_and_polarisability": "ωB97M-V without its VV10 term, in PySCF, with all electrons in x2c-TZVPPall and diffuse functions. The polarisability is the electronic part alone, from the dipole in small static fields."}, "checks_against_measurements": ["On 13 measured peak cross sections of main-group molecules (etchants, CO2 and halides of Si, Ga, Ge and Sn), BEB on Hartree–Fock's levels is off by a mean of 1.54 Å² (20.6%), and it misses the limits that were set beforehand (20% in values, 50% in their differences, and 85% of those with the right sign). Its mean signed error is -9.8%, and its largest is 3.71 Å². Its differences between related molecules are 38% off, and 10 of the 11 that are clearly not zero have the right sign. On those 13, BEB on G₀W₀'s levels is off by 22.7%, and misses the limits too. On 7 more (alcohols, oxides of nitrogen and C2H2), which are too few to judge, the two are off by 12.5% and 20.6%, or 16.1% and 19.5% with a rough value for SiMe4.", "The rates, and the cross sections away from the peak, aren't checked.", "On 240 measured photoelectron bands up to 20 eV, of 50 small closed-shell molecules with no metal (matched in order), G₀W₀ is off by a mean of 0.24 eV (1.6%) and at most 1.0 eV, which passes the limit of 3% that was set beforehand. On 58 measured first bands of closed shells, many with heavy atoms, G₀W₀ is off by a mean of 0.15 eV (1.3%) and at most 0.5 eV, which passes the limit of 3% that was set beforehand. Radicals' aren't checked.", "On 16 measured polarisabilities (of hydrides, halides, three metallocenes and OsO4), ωB97M-V is off by a mean of 0.31 Å³ (3.6%), which passes the limit of 6% that was set beforehand, as do its trends. It had no case like this one, so this counts as unchecked."], "vertical_ionisation_energy_eV": {"ωB97M-V": 7.94, "PBE0-D3(BJ)": 7.77, "r²SCAN-D4": 7.74, "B2GP-PLYP-D3(BJ)": 7.95}, "Hartree–Fock_orbitals_[binding_eV,kinetic_eV,electrons]": [[9.2, 45.1, 2, "moved to the ionisation energy"], [11.2, 30.8, 2], [11.6, 31.2, 2], [12.5, 34.6, 2], [12.9, 34.1, 2], [13.4, 31.6, 4], [13.7, 31.1, 2], [14.4, 27.2, 4], [15.1, 26.8, 4], [15.9, 26.0, 4], [16.0, 29.1, 2], [16.9, 29.3, 2], [18.0, 27.9, 2], [20.3, 36.7, 2], [22.1, 35.4, 2], [25.2, 34.9, 4], [26.4, 46.8, 2], [28.7, 37.3, 2], [31.1, 269.6, 2], [31.5, 349.2, 8], [32.7, 119.7, 2], [122.7, 166.8, 6], [178.6, 88.6, 2], [305.4, 435.9, 12], [422.5, 601.9, 2]], "BEB_cross_section_Å²": {"8 eV": 0.00988, "10 eV": 0.381, "12 eV": 0.839, "15 eV": 2.54, "20 eV": 7.25, "30 eV": 14.3, "50 eV": 20.2, "70 eV": 21.6, "100 eV": 21.1, "200 eV": 16.9, "500 eV": 10.1, "1000 eV": 6.21}, "its_peak": {"eV": 76, "Å²": 21.6}, "BEB_rate_coefficient_for_Maxwellian_electrons_m³_per_s": {"kT = 2 eV": {"value": 5.7e-16, "with_the_methods'_highest_and_lowest_ionisation_energies": [5.7e-16, 6.3e-16]}, "kT = 3 eV": {"value": 4.1e-15, "with_the_methods'_highest_and_lowest_ionisation_energies": [4.1e-15, 4.3e-15]}, "kT = 5 eV": {"value": 2.7e-14, "with_the_methods'_highest_and_lowest_ionisation_energies": [2.7e-14, 2.7e-14]}, "kT = 10 eV": {"value": 1.4e-13, "with_the_methods'_highest_and_lowest_ionisation_energies": [1.4e-13, 1.4e-13]}}, "on_G₀W₀'s_levels": {"G₀W₀_levels_[binding_eV,kinetic_eV,electrons,make-up]": [[8.2, 46.4, 2, "67% N 2p"], [10.6, 35.3, 2, "44% H 1s, 23% C 2p"], [11.0, 31.4, 2, "47% H 1s, 27% Ga 4p"], [11.8, 35.1, 2, "52% C 2p, 36% H 1s"], [12.1, 34.6, 2, "74% C 2p, 24% H 1s"], [12.6, 33.0, 4, "54% C 2p, 34% H 1s"], [12.9, 32.2, 2, "48% C 2p, 33% H 1s"], [13.6, 27.9, 4, "60% C 2p, 38% H 1s"], [14.2, 28.6, 4, "58% C 2p, 32% H 1s"], [14.8, 28.5, 4, "60% C 2p, 24% H 1s"], [14.9, 25.5, 2, "46% C 2p, 31% H 1s"], [15.6, 30.2, 2, "51% C 2p, 21% H 1s"], [16.6, 29.5, 2, "54% C 2p, 21% H 1s"], [18.2, 38.3, 2, "32% C 2p, 25% H 1s"], [19.8, 36.9, 2, "29% C 2s, 28% H 1s"], [22.3, 35.9, 4, "48% C 2s, 33% H 1s"], [23.0, 70.8, 2, "33% C 2s, 21% H 1s"], [25.1, 100.2, 2, "47% C 2s, 20% Ga 3d"], [25.3, 288.5, 2, "79% Ga 3d"], [25.7, 340.4, 8, "96% Ga 3d"], [27.5, 53.4, 2, "35% N 2s, 32% C 2s"], [104.8, 165.7, 6, "100% Ga 3p", "DFT's"], [155.7, 87.9, 2, "99% Ga 3s", "DFT's"], [279.6, 435.5, 12, "99% C 1s", "DFT's"], [391.6, 601.4, 2, "100% N 1s", "DFT's"]], "BEB_cross_section_Å²": {"10 eV": 0.297, "12 eV": 0.898, "15 eV": 3.26, "20 eV": 8.72, "30 eV": 16.5, "50 eV": 22.7, "70 eV": 23.9, "100 eV": 23.3, "200 eV": 18.6, "500 eV": 11.1, "1000 eV": 6.81}, "its_peak": {"eV": 74, "Å²": 24.0}, "BEB_rate_coefficient_for_Maxwellian_electrons_m³_per_s": {"kT = 2 eV": 6.2e-16, "kT = 3 eV": 4.8e-15, "kT = 5 eV": 3.1e-14, "kT = 10 eV": 1.6e-13}, "agreement": "Its first level, at 8.22 eV, is 4% above ωB97M-V's vertical ionisation energy. Its peak is 11% above that on Hartree–Fock's levels, and its rate at kT = 3 eV is 16% above theirs."}, "in_ωB97M-V": {"dipole_moment_D": 0.98, "mean_polarisability_Å³": 17.0}, "atoms_in_ωB97X-D3(BJ)_Å": "Ga 0.000 0.000 0.000; H 1.215 0.573 -0.798; H -0.478 0.534 1.391; C -0.812 -1.009 -3.125; C -0.662 -2.009 -1.973; C 0.725 -2.658 -1.974; N -0.963 -1.385 -0.679; C -2.100 -1.931 0.071; C -3.431 -1.745 -0.667; C -1.882 -3.391 0.483; H -1.822 -0.573 -3.129; H -0.635 -1.492 -4.100; H -0.085 -0.187 -3.019; H -1.399 -2.811 -2.140; H 0.807 -3.394 -1.160; H 0.928 -3.169 -2.930; H 1.508 -1.896 -1.827; H -2.162 -1.339 1.000; H -3.594 -0.683 -0.907; H -3.457 -2.316 -1.610; H -4.273 -2.094 -0.048; H -2.716 -3.749 1.109; H -0.949 -3.495 1.058; H -1.819 -4.056 -0.393", "run_times": ["ωB97X-D3(BJ) relaxations of a neutral species, with its vibrations, and its single points in four functionals and with spin–orbit coupling, and its ions at that structure, its Hartree–Fock orbitals and its dipole in small fields, in PySCF (24 atoms): 915 s on 8 vCPUs (AMD EPYC).", "ωB97X-D3(BJ) single points of a neutral and its cation, with the neutral's Hartree–Fock orbitals and G0W0 levels, in PySCF (24 atoms): 307 s on 8 vCPUs (AMD EPYC)."]}